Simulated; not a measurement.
{"formula": "YCuTe2", "space_group": "P2/m", "property": "band gap", "method": {"name": "HSE06, without phonons or spin–orbit coupling, but for the values that name the coupling", "program": "dft", "known_error": "In our tests on 80 compounds of Cu or Ag, HSE06 missed the measured gap by 0.35 eV on average, and was usually too narrow."}, "notes": ["The change that spin–orbit coupling makes to the gap is from HSE06 made self-consistent with it.", "Coordinates of k are in the reciprocal axes of the conventional cell."], "structure": {"cell": {"a": 6.863, "b": 4.305, "c": 7.446, "beta": 90.74}, "sites": [["Y", "1a", 0, 0, 0], ["Y", "1f", 0, 0.5, 0.5], ["Cu", "2m", 0.3517, 0, 0.34], ["Te", "2m", 0.2622, 0, 0.6752], ["Te", "2n", 0.2665, 0.5, 0.1637]], "relaxed_in": "r²SCAN+rVV10", "starting_structure": "a calculated one from the Materials Project"}, "values": {"band_gap_eV": 0.69, "gap_type": "indirect", "valence_top_at": "Γ", "conduction_bottom_at": "zone-boundary point k = (0.5, 0.5, −0.5)", "least_direct_gap_eV": 1.16, "least_direct_gap_at": "Γ", "band_gap_with_spin_orbit_eV": 0.42, "least_direct_gap_with_spin_orbit_eV": 0.89}, "measured": ["Measured on YCuTe2 (low-temperature trigonal, P-3m1): band gap 0.6 eV (ceramic)."], "ground_state": {"method": "r²SCAN+rVV10", "program": "dft", "energy_above_hull_meV_per_atom": 22, "band_gap_eV": 0.34, "band_gap_with_spin_orbit_eV": 0.1, "magnetic_order": "none"}, "run_times": {"this_property": ["HSE06 single point with band energies, 2 runs (8 atoms): 10 s (18 k-points, bands at 1 k-point) and 2.0 min (72 k-points, bands at 2 k-points) on 16 vCPUs.", "HSE06 single point (8 atoms, 72 k-points): 53 s on 16 vCPUs (AMD EPYC).", "HSE06+SOC single point with band energies (8 atoms, 18 k-points, bands at 1 k-point): 71 s on 16 vCPUs (AMD EPYC).", "Together these used 67 vCPU-minutes."]}}